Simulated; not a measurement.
{"formula": "LaBiSe", "space_group": "I4/mmm", "property": "optical response and colour of a metal", "method": {"name": "r²SCAN+rVV10", "program": "dft", "known_error": "In our tests on 21 metals, its reflectance near 633 nm missed the measured one by 4 percentage points in the median, but by 19 to 28 in copper, TiN and AuAl₂, and in an earlier test by 38 in VN."}, "notes": ["The spectrum is that of independent particles, without local fields or spin–orbit coupling. The free electrons' damping isn't calculated, but taken as 0.1 eV. The transitions between bands are smeared by 0.1 eV, and their lifetimes, which would smooth peaks and dips, are left out.", "A reflectance is a flat surface's at normal incidence, and the colour is that of its mirror reflection in daylight. They and ε are means over polarisations. The film is free-standing and has that mean ε, and the sunlight is AM1.5G. The sphere is far smaller than the wavelength, and a value for a range is a mean over photon energy. The dip is the lowest clear local minimum from 390 to 750 nm, and its place is only rough.", "r²SCAN+rVV10 misplaces the f levels of La, so the transitions from or to them are unreliable.", "The lowest plasmon is taken as the first energy at which ε₁ rises through zero with an ε₂ under 2, or under 5 if that zero is sharp. The strongest peak of energy loss can lie far higher. Over 8 eV ε₁ often grazes zero, so the plasmon can be many eV wide, and another zero could have counted. Its energy hasn't been tested against measurement."], "structure": {"cell": {"a": 4.348, "c": 18.645}, "sites": [["La", "4e", 0, 0, 0.1523], ["Bi", "4c", 0, 0.5, 0], ["Se", "4e", 0, 0, 0.3147]], "relaxed_in": "r²SCAN+rVV10", "starting_structure": "a calculated one from the Alexandria database"}, "values": {"unscreened_plasma_energy_of_free_electrons_eV": 4.87, "least_unscreened_plasma_energy_over_polarisations_eV": 0.42, "polarisation_of_plasmon_and_onset": "across c", "lowest_plasmon_eV": 13.7, "interband_onset_eV": null, "reflectance_percent": {"450 nm": 35, "550 nm": 38, "633 nm": 32, "650 nm": 34}, "permittivity_at_633_nm": {"ε1": 5.2, "ε2": 4.8}, "dip_in_reflectance": {"wavelength_nm": 500, "reflectance_percent": 29}, "interband_ε2": {"0.5 eV": 2.2, "0.75 eV": 7.1, "1 eV": 6.0, "1.25 eV": 3.8, "1.5 eV": 3.2, "2 eV": 5.3, "3 eV": 10, "5 eV": 8.8}, "colour_CIELAB": {"L*": 66, "a*": 2, "b*": 3, "C*": 3}, "sunlight_absorbed_by_an_opaque_piece_percent": 47, "daylight_through_a_10_nm_film_percent": 53, "width_of_hyperbolic_range_eV": 1.48, "absorption_of_a_small_sphere_in_water_um2_per_um3": {"400 to 700 nm": 21, "700 to 1350 nm": 8.0}, "mean_interband_ε2_from_800_to_2500_nm": 4.8}, "ground_state": {"method": "r²SCAN+rVV10", "program": "dft", "energy_above_hull_meV_per_atom": 19, "magnetic_order": "none"}, "notes_on_the_results": {"notes": ["The free electrons' plasma energy is 4.87 eV (6.0 across c and 0.4 along c). The plasmon is given for light polarised across c, where the crystal conducts best. That polarisation's ε₁ first rises through zero at 1.95 eV, but with an ε₂ of 5.0 that is too damped to count as a plasmon. With such a loss a zero counts only if its width is under a fifth of its energy, and this one's width is 0.62 eV. The lowest zero that is sharp, or has little loss, is the plasmon at 13.70 eV.", "Up to 8 eV, the mean ε₂ of the transitions between bands has local peaks of 8.6 at 0.8 eV and 11 at 3.9 eV. For light polarised across c, the ε₂ of the transitions between bands is already over 1 at 0.3 eV, the lowest energy that is looked at, so no onset is given. A clear window, in which it stays under 1 just above the plasmon, is looked for only where the plasmon lies under 5 eV.", "At 633 nm, depending on the polarisation, it reflects 31% across c and 36% along c, a contrast of 5 points.", "Between 0.5 and 5 eV, a small sphere of it in water absorbs with its most prominent peak at 1.78 eV, where its cross-section for each volume is 37 μm² per μm³ and ε is −3.6 + 3.5i for the polarisation that absorbs most. By 5 eV that cross-section has risen further, to 50. The sphere's plasmon needs ε₁ near −3.5 and a small ε₂.", "From 0.3 eV, the lowest energy that is looked at, to 1.78 eV the crystal is hyperbolic: ε₁ is negative for one polarisation and positive for another, and in both larger in size than ε₂. The loss matters least at 0.58 eV, where ε is −117 + 21i across c and 17 + 1.2i along c. Its upper end is set by the negative ε₁, and just beyond it ε is −3.4 + 3.5i across c.", "The remaining notes are on the crystal's structure and ground state.", "The crystal lies 19 meV per atom above another structure of this formula, one from OQMD in space group P4/nmm.", "Spin–orbit coupling takes the ground state's density of states at the Fermi level from 0.09 to 0.13 per eV per atom."]}, "run_times": {"this_property": ["r²SCAN+rVV10 single point with independent-particle optics (6 atoms, 243 k-points, 115 bands, k·p interpolation between the k-points): 70 s on 4 vCPUs (Intel Xeon)."]}}